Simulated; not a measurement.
{"step": "SiH3Cl* → SiH3* + Cl*", "covered_by": "N(CH3)2*, 5 in the cell, or 3.7 a nm²", "face": "C54-TiSi₂(111)", "about": "Part of a network of reactions for the thermal atomic layer deposition of TiSi2 on itself. The slab was cut from the crystal at rev-vdW-DF2's lattice (a = 4.805, b = 8.267, c = 8.541 Å), and is 6.9 Å thick, with its lowest 42% of atoms held and Si outermost. In rev-vdW-DF2 it had the lowest surface energy of 26 endings of 9 low-index faces that aren't polar, each in its smallest cell, at chemical potentials midway between those of the film's equilibria with its two neighbouring solids. In rev-vdW-DF2's tests of this slab with Cl, CO and an adatom, a finer k-mesh than the energies' moved an energy of adsorption by up to 0.01 eV (1.1%), a wider cell (where the site was the same) by 0.006 eV (0.5%), and more held layers by 0.04 eV (3.5%), where the percentages are of those energies' mean size. The film is taken to be this form of the crystal, though it may grow in another, or be amorphous.", "method": "Plane-wave PAW DFT in our DFT code. rev-vdW-DF2 made the structures and vibrations, from starts that learned potentials proposed, and r²SCAN+rVV10, optB88-vdW and RPBE are single points on those structures. optB88-vdW is close kin to rev-vdW-DF2, so their agreement shows little. RPBE has no dispersion, so it binds large fragments too weakly, to the slab and to each other. A star marks what is adsorbed. Energies are electronic, with no zero-point energy unless they say so. PET-MAD ran with D3 dispersion. The slab is Ti24Si48, with its lowest 30 atoms held, in a cell of 1.36 nm² by 25 Å, with a dipole correction. Its k-mesh is 2×2 shifted for structures and 3×3 for energies, which are extrapolated from a Gaussian smearing of 0.2 eV. Each energy had a search for lower electronic states. rev-vdW-DF2's also tested for a magnet, and the other methods have spin only where it found one. In a bond or a structure the slab's atoms are marked (s) and the layer's (l), and z is from the slab's highest atom under the layer alone. Atoms count as bonded within 1.22 times the sum of their covalent radii plus 0.1 Å, and hollows of different stacking aren't told apart. Wavenumbers are with the slab held still, so by the reduced mass the stretch of a bond to one of its atoms is too low, by up to about half where that atom is much the lighter. The layer is held still too, so the stretch of a heavy atom's bond to one of its light atoms can be several times too low. The layer's copies are spectators, and whatever the equation names is added to them. Every structure has that same count, which stay whole on the slab but are arranged anew, and its energy is taken against the layer alone, as its own search arranged it, which needn't be the lowest way. What is added can squeeze the spectators into the rest of a small cell, which can cost more than on a wide face at this coverage. Only a metal atom that is added, bare or in a complex, may bond to spectators, and not if one of its ligands is their like. Any other bond to one counts as another species, and so as another step. Whether such a layer would form, or last at a process's temperature, isn't tested here. Each reactant and product is at its lowest found, in a cell of its own with the whole layer. But SiH3Cl* was sought by landing the free molecule, so a lower form may lie behind a barrier. A path may pass through such a form, and the values still count from the given one.", "the_layer_alone_in_rev-vdW-DF2": {"copies_by_their_bonds": {"N to 1 Si and 1 Ti": 3, "N to 1 Si": 2}}, "search": "The learned potential PET-MAD began 18 scans and 40 guesses with the bonds half made, tried tops in 64 further arrangements of the spectators, and refined the lowest. DFT tried 3 of its lowest paths, and a lower one may exist. Moves between sites, of the spectators too, are taken to be faster than the step.", "known_errors": ["Against 15 barriers of small molecules on Ru, Rh, Ir and NiAl, derived from measurements (three are those of functionals that match molecular beams, one of them RPBE), the mean absolute error was 0.41 eV (46% of the mean size) in rev-vdW-DF2, 0.50 (55%) in r²SCAN+rVV10, 0.35 (39%) in optB88-vdW and 0.16 (18%) in RPBE. On average rev-vdW-DF2 put the 7 from the gas 0.56 eV (77%) too low, the 5 splittings on the surface 0.29 eV (31%) too low and the 3 recombinations 0.28 eV (22%) too high. In rev-vdW-DF2, 29 differences between them of over 0.2 eV (0.87 on average) were 58% off, and 86% had the right sign. So rev-vdW-DF2 missed our pass mark (0.2 eV and 25%, with differences under 50% off and 85% right in sign). RPBE met it. Trends between faces are barely tested. No measured case had a halogen, a precursor or a large ligand, or was on Mo or a silicide.", "That check is of clean faces. Among spectators only two values were checked, water's binding among O on Ru and CO's barrier to burning among O on Rh (with 0.44 of a layer, against the measured 0.5), and the mean absolute error was 0.18 eV (20% of the mean size) in rev-vdW-DF2, 0.33 (37%) in r²SCAN+rVV10, 0.18 (21%) in optB88-vdW and 0.27 (30%) in RPBE. These are too few for a pass.", "A lower arrangement may exist. A fragment that is no step's reactant has seldom had such a start.", "Of 161 random states and tops on covered faces, a search twice as long from another seed found one lower by over 0.1 eV for 29 (18%), by 1.12 eV at most, and only a higher one for 25. It found one for 1 of the 2 that had none.", "In 14 random cases with no spin in the narrower cells, VASP's r²SCAN+rVV10 gave the saddles' heights over their two ends within 0.008 eV of this program's on average (1.0% of their mean size), and 0.04 eV at worst."], "outcome": "The top is a saddle that was converged on DFT's forces, with a negative curvature along its mode. DFT relaxations from its two sides gave the structures before and after it. Those could stop at 0.05 eV/Å, so either may be a shelf and no true minimum.", "top_above_the_reactants_eV": {"covered": {"r²SCAN+rVV10": 0.79, "optB88-vdW": 0.85, "RPBE": 1.3}, "clean": {"rev-vdW-DF2": 0.22, "r²SCAN+rVV10": 0.22, "optB88-vdW": 0.37, "RPBE": 0.48}}, "top_above_the_free_molecule_eV": {"covered": {"r²SCAN+rVV10": 0.47, "RPBE": 1.48, "signs": "agree"}, "clean": {"rev-vdW-DF2": -0.07, "r²SCAN+rVV10": -0.06, "optB88-vdW": 0.02, "RPBE": 0.63}}, "top_above_the_products_eV": {"covered": {"r²SCAN+rVV10": 0.99, "optB88-vdW": 1.0, "RPBE": 0.82}, "clean": {"rev-vdW-DF2": 0.59, "r²SCAN+rVV10": 0.62, "optB88-vdW": 0.63, "RPBE": 0.59}}, "reaction_energy_eV": {"covered": {"rev-vdW-DF2": -0.2, "r²SCAN+rVV10": -0.21, "optB88-vdW": -0.15, "RPBE": 0.48, "range": "0.69 eV, 265% of their mean size (0.06 eV without RPBE)", "signs": "differ, but only by RPBE's"}, "clean": {"rev-vdW-DF2": -0.38, "r²SCAN+rVV10": -0.4, "optB88-vdW": -0.26, "RPBE": -0.11}}, "rise_of_the_top_from_the_clean_face_eV": {"r²SCAN+rVV10": 0.53, "optB88-vdW": 0.43, "RPBE": 0.85, "signs": "agree"}, "rates": {"about": "By transition-state theory, at kT/h over the highest in free energy of the top and the two sides, with no tunnelling, diffusion or count of equivalent paths. Where two fragments meet, a constant is per site, and is to be multiplied by both coverages. The adsorbate's atoms vibrate harmonically on a rigid slab, with imaginary modes and those under 50 cm⁻¹ raised to that, which understates the entropy of what is loosely bound. They leave out the layer's own vibrations and the entropy of its arrangements.", "°C": [200, 300, 400], "forward": {"rev-vdW-DF2_zero_point_change_to_the_top_eV": -0.04, "rev-vdW-DF2_prefactor_over_the_top_at_300_°C_per_s": "4.6e+10", "log10_rate_constant_per_s": {"rev-vdW-DF2": [3.1, 4.4, 5.3], "r²SCAN+rVV10": [2.8, 4.1, 5.1], "optB88-vdW": [2.1, 3.6, 4.6], "RPBE": [-2.7, -0.4, 1.3], "range": [5.8, 4.8, 4.0], "range_without_RPBE": [1.0, 0.8, 0.7]}}, "backward": {"rev-vdW-DF2_zero_point_change_to_the_top_eV": -0.01, "rev-vdW-DF2_prefactor_over_the_top_at_300_°C_per_s": "3.3e+12", "log10_rate_constant_per_s": {"rev-vdW-DF2": [2.4, 4.2, 5.4], "r²SCAN+rVV10": [2.0, 3.9, 5.1], "optB88-vdW": [2.0, 3.8, 5.1], "RPBE": [3.9, 5.4, 6.5], "range": [1.9, 1.6, 1.4], "range_without_RPBE": [0.4, 0.4, 0.3]}}, "from_the_gas": {"about": "Of an ideal gas that is trapped at every collision, and then either leaves or takes this step, on 15 sites a nm². It assumes a free way to where the path begins, which may be a ready hole in the layer, so the real chance may be orders of magnitude lower.", "collisions_per_site_and_s_at_10_Pa": [9900.0, 9000.0, 8300.0], "log10_chance_per_collision_if_the_way_in_is_free": {"rev-vdW-DF2": [-9.1, -8.2, -7.5], "r²SCAN+rVV10": [-9.3, -8.3, -7.6], "optB88-vdW": [-9.0, -8.1, -7.4], "RPBE": [-20.1, -17.2, -15.2], "range": [11.1, 9.1, 7.8], "range_without_RPBE": [0.3, 0.2, 0.2]}}}, "in_rev-vdW-DF2": {"apart": {"SiH3Cl*": "it lies clear of the slab", "Cl*": "Cl to 1 Si", "SiH3*": "Si to 1 Si and 1 Ti; H to 1 Ti"}, "along_the_path": {"before": {"eV_against_the_top_on_the_structures_mesh": -0.26, "parting_Si1–Cl5_Å": 2.16, "bonded": "Si to 2 Si and 1 Ti; H to 1 Ti"}, "top": {"eV_against_the_top_on_the_structures_mesh": 0.0, "parting_Si1–Cl5_Å": 2.69, "bonded": "Si to 2 Si and 1 Ti; H to 1 Ti; Cl to 1 Si"}, "after": {"eV_against_the_top_on_the_structures_mesh": -0.24, "parting_Si1–Cl5_Å": 3.42, "bonded": "Si to 1 Si and 1 Ti; H to 1 Ti; Cl to 1 Si"}}, "at_the_top": {"bonds_to_the_slab_Å": {"Si1–Si(s)": [2.44, 2.8], "Si1–Ti(s)": [2.6], "H3–Ti(s)": [1.83], "Cl5–Si(s)": [2.37]}, "own_bonds_Å": {"Si1–H2": 1.5, "Si1–H3": 1.66, "Si1–H4": 1.5, "Si1–Cl5": 2.69}, "bader_charges_e": {"Si1": 1.76, "H2": -0.64, "H3": -0.57, "H4": -0.63, "Cl5": -0.68}, "work_function_eV": {"the_layer_alone": 3.29, "with_it": 3.69}, "wavenumbers_cm-1": "96i 92 109 153 183 269 432 525 564 720 932 1245 1415 2058 2096", "to_the_nearest_spectators_Å": ["H2–H(l) 2.51", "Cl5–H(l) 2.63", "Si1–H(l) 2.82"], "structure_Å": "Si1 0.00 0.00 1.04; H2 0.66 0.65 2.22; H3 -0.75 1.43 0.67; H4 -0.07 -1.47 1.34; Cl5 -2.41 -0.29 2.20; Ti(s) -0.72 1.22 -1.15; Si(s) 1.37 -0.27 -0.97; Si(s) -2.49 -0.41 -0.17; H(l) 1.66 2.91 2.62; H(l) -4.70 -1.60 2.10; H(l) 2.14 -1.35 2.28"}}, "notes": ["In RPBE the reactant lies above the free molecule at this structure, so barriers and rates from that state mean little there."], "doubts": ["Some of these results are doubtful; see the notes after them."], "notes_on_the_results": {"doubts": ["In rev-vdW-DF2 1 of 6 starts of SiH3Cl* didn't stay as they were. The lowest of those became SiH2Cl* + H*, 0.16 eV below the given state, which may be short-lived.", "On PET-MAD 8 of 56 starts of SiH3Cl* broke up, so it may split where it reaches the slab, as most of those starts put it in a ready hole in the layer. Its state is only the lowest that stayed whole.", "SiH3Cl* on the clean face has a pose 0.24 eV lower in rev-vdW-DF2 that counts as broken, though its Si–H distance is only 1.93 Å, so its energy depends on where a bond is taken to end.", "In rev-vdW-DF2 3 of 5 starts of SiH3Cl* on the clean face didn't stay as they were. The lowest of those became SiH2Cl* + H*, 0.24 eV below the given state, which may be short-lived."]}, "run_times": ["a search for a fragment's layers with the learned potential PET-MAD (180 atoms): 5,243 s on 16 vCPUs (AMD EPYC).", "anneals by molecular dynamics, and relaxations with a learned potential, and not DFT (117 atoms): 127 s on one shared H100.", "relaxations with a learned potential, and not DFT (117 atoms): 2 s on one shared H100.", "rev-vdW-DF2 relaxation of a slab in our DFT code, 5 runs (117 atoms): 136 to 201 s each on 16 vCPUs (AMD EPYC).", "rev-vdW-DF2 single point on a slab in our DFT code, with a search for lower electronic states, 3 runs (117 to 122 atoms): 78 to 227 s each on 16 vCPUs (AMD EPYC, Intel Xeon).", "a search for a fragment's poses with the learned potential PET-MAD (77 atoms): 206 s on 16 vCPUs (AMD EPYC).", "a search for a step's saddles with the learned potential PET-MAD, 2 runs (77 to 122 atoms): 1,537 to 2,579 s each on 16 vCPUs (AMD EPYC).", "a search for a fragment's poses among spectators with the learned potential PET-MAD (122 atoms): 1,629 s on 16 vCPUs (Intel Xeon).", "rev-vdW-DF2 search for a saddle and its ends in our DFT code, with the learned potential PET-MAD choosing the steps (122 atoms): 1,020 s on 16 vCPUs (AMD EPYC).", "r²SCAN+rVV10 single point on a slab in our DFT code, with a search for lower electronic states, 2 runs (117 to 122 atoms): 179 to 186 s each on 16 vCPUs (AMD EPYC, Intel Xeon).", "optB88-vdW single point on a slab in our DFT code, with a search for lower electronic states, 2 runs (117 to 122 atoms): 54 to 63 s each on 16 vCPUs (AMD EPYC).", "RPBE single point on a slab in our DFT code, with a search for lower electronic states, 2 runs (117 to 122 atoms): 33 to 45 s each on 16 vCPUs (AMD EPYC).", "rev-vdW-DF2 force constants of an adsorbate by finite differences in our DFT code (122 atoms): 364 s on 16 vCPUs (AMD EPYC)."]}